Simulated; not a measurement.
{"step": "AlI3* → AlI2* + I*", "covered_by": "I*, 9 in the cell, or 6.6 a nm²", "face": "γ-TiAl(110)", "about": "Part of a network of reactions for the thermal atomic layer deposition of TiAl on itself. The slab was cut from the crystal at rev-vdW-DF2's lattice (a = 2.808, c = 4.064 Å), and is 8.4 Å thick, with its lowest 57% of atoms held and Al outermost. Its indices are those of the usual four-atom cell, whose a is √2 times that one. In rev-vdW-DF2 it had the lowest surface energy, by only 1 to 3%, of 8 endings of 5 low-index faces that aren't polar, each in its smallest cell, at chemical potentials midway between those of the film's equilibria with its two neighbouring solids. In rev-vdW-DF2's tests of this slab with Cl, CO and an adatom, a finer k-mesh than the energies' moved an energy of adsorption by up to 0.02 eV (1.3%), a wider cell (where the site was the same) by 0.02 eV (1.4%), and more held layers by 0.09 eV (6.0%), where the percentages are of those energies' mean size. The film is taken to be this form of the crystal, though it may grow in another, or be amorphous. The clean slab has no moment in rev-vdW-DF2, but r²SCAN+rVV10 has a magnetic state that is 5 meV an atom lower, which isn't used.", "method": "Plane-wave PAW DFT in our DFT code. rev-vdW-DF2 made the structures and vibrations, from starts that learned potentials proposed, and r²SCAN+rVV10, optB88-vdW and RPBE are single points on those structures. optB88-vdW is close kin to rev-vdW-DF2, so their agreement shows little. RPBE has no dispersion, so it binds large fragments too weakly, to the slab and to each other. A star marks what is adsorbed. Energies are electronic, with no zero-point energy unless they say so. PET-MAD ran with D3 dispersion. The slab is Al48Ti36, with its lowest 48 atoms held, in a cell of 1.37 nm² by 30 Å, with a dipole correction. Its k-mesh is 2×2 shifted for structures and 3×3 for energies, which are extrapolated from a Gaussian smearing of 0.2 eV. Each energy had a search for lower electronic states. rev-vdW-DF2's also tested for a magnet, and the other methods have spin only where it found one. In a bond or a structure the slab's atoms are marked (s) and the layer's (l), and z is from the slab's highest atom under the layer alone. Atoms count as bonded within 1.22 times the sum of their covalent radii plus 0.1 Å, and hollows of different stacking aren't told apart. Wavenumbers are with the slab held still, so by the reduced mass the stretch of a bond to one of its atoms is too low, by up to about half where that atom is much the lighter. The layer is held still too, so the stretch of a heavy atom's bond to one of its light atoms can be several times too low. The layer's copies are spectators, and whatever the equation names is added to them. Every structure has that same count, which stay whole on the slab but are arranged anew, and its energy is taken against the layer alone, as its own search arranged it, which needn't be the lowest way. What is added can squeeze the spectators into the rest of a small cell, which can cost more than on a wide face at this coverage. Only a metal atom that is added, bare or in a complex, may bond to spectators, and not if one of its ligands is their like. Any other bond to one counts as another species, and so as another step. Whether such a layer would form, or last at a process's temperature, isn't tested here. Each reactant and product is at its lowest found, in a cell of its own with the whole layer. But AlI3* was sought by landing the free molecule, so a lower form may lie behind a barrier. A path may pass through such a form, and the values still count from the given one.", "the_layer_alone_in_rev-vdW-DF2": {"copies_by_their_bonds": {"I to 2 Al": 5, "I to 1 Al": 2, "I to 2 Al and 2 Ti": 1, "I to 1 Al and 2 Ti": 1}, "it_rebuilds_the_face": "It moves atoms of the slab by up to about 1.4 Å."}, "search": "The learned potential PET-MAD began 36 scans and 80 guesses with the bonds half made, tried tops in 64 further arrangements of the spectators, and refined the lowest.", "known_errors": ["Against 15 barriers of small molecules on Ru, Rh, Ir and NiAl, derived from measurements (three are those of functionals that match molecular beams, one of them RPBE), the mean absolute error was 0.41 eV (46% of the mean size) in rev-vdW-DF2, 0.50 (55%) in r²SCAN+rVV10, 0.35 (39%) in optB88-vdW and 0.16 (18%) in RPBE. On average rev-vdW-DF2 put the 7 from the gas 0.56 eV (77%) too low, the 5 splittings on the surface 0.29 eV (31%) too low and the 3 recombinations 0.28 eV (22%) too high. In rev-vdW-DF2, 29 differences between them of over 0.2 eV (0.87 on average) were 58% off, and 86% had the right sign. So rev-vdW-DF2 missed our pass mark (0.2 eV and 25%, with differences under 50% off and 85% right in sign). RPBE met it. Trends between faces are barely tested. No measured case had a halogen, a precursor or a large ligand, or was on Mo or a silicide.", "In all 26 whole reactions that were checked against tabulated enthalpies (of metal halides, carbonyls and RuO₄), all four methods put the way from the gaseous precursor to the film too far uphill, by a mean 1.6 to 1.9 eV a molecule (47% to 57% of the mean size). Their spread doesn't show this error, and how it's shared among the steps is unknown.", "That check is of clean faces. Among spectators only two values were checked, water's binding among O on Ru and CO's barrier to burning among O on Rh (with 0.44 of a layer, against the measured 0.5), and the mean absolute error was 0.18 eV (20% of the mean size) in rev-vdW-DF2, 0.33 (37%) in r²SCAN+rVV10, 0.18 (21%) in optB88-vdW and 0.27 (30%) in RPBE. These are too few for a pass.", "A lower arrangement may exist. A fragment that is no step's reactant has seldom had such a start.", "Of 161 random states and tops on covered faces, a search twice as long from another seed found one lower by over 0.1 eV for 29 (18%), by 1.12 eV at most, and only a higher one for 25. It found one for 1 of the 2 that had none.", "In 14 random cases with no spin in the narrower cells, VASP's r²SCAN+rVV10 gave the saddles' heights over their two ends within 0.008 eV of this program's on average (1.0% of their mean size), and 0.04 eV at worst."], "outcome": "Its barrier is unknown, which doesn't show that the step is slow. The search with the potential found no path from these reactants to these products. That may mean that the layer leaves it no room or reacts with it, or only that the search failed.", "doubts": ["Some of these results are doubtful; see the notes after them."], "notes_on_the_results": {"doubts": ["AlI3*, with the layer, moves an atom of the slab by about 1.21 Å, so it doesn't simply lie on the face as that was cut.", "In rev-vdW-DF2 3 of 5 starts of AlI3* didn't stay as they were. The lowest of those bonded to a spectator, or changed or pushed off one, 1.44 eV below the given state, which may be short-lived."]}, "run_times": ["a search for a fragment's layers with the learned potential PET-MAD (98 atoms): 3,513 s on 16 vCPUs (AMD EPYC).", "anneals by molecular dynamics, and relaxations with a learned potential, and not DFT (93 atoms): 128 s on one shared H100.", "relaxations with a learned potential, and not DFT (93 atoms): 2 s on one shared H100.", "rev-vdW-DF2 relaxation of a slab in our DFT code, 4 runs (93 atoms): 62 to 315 s each on 16 vCPUs (AMD EPYC).", "rev-vdW-DF2 single point on a slab in our DFT code, with a search for lower electronic states (93 atoms): 496 s on 16 vCPUs (AMD EPYC).", "a search for a fragment's poses with the learned potential PET-MAD (88 atoms): 600 s on 16 vCPUs (AMD EPYC).", "a search for a step's saddles with the learned potential PET-MAD, 2 runs (88 to 97 atoms): 906 to 1,493 s each on 16 vCPUs (AMD EPYC, Intel Xeon).", "a search for a fragment's poses among spectators with the learned potential PET-MAD (97 atoms): 1,058 s on 16 vCPUs (Intel Xeon)."]}